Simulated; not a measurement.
{"subject": "Segregation of La to the coincidence interface of Mo(110) with Al-terminated α-Al2O3(0001)", "series": ["Guests at the coincidence interface of Mo(110) with Al-terminated α-Al2O3(0001), in which the guest changes", "La at the interfaces of Mo (bcc), in which the other material or the faces that meet changes"], "method": "Plane-wave PAW r²SCAN, at a cutoff of 540 eV, with no spin–orbit coupling, zero-point energy or entropy. The periodic cell has 150 sites and one guest for every 0.77 nm² of the interface, 8.2 Å from its images. Its size is fixed, and its second interface, whose atoms are held, is 13.8 Å away across the Mo. The learned potential PET-MAD proposed forms at the interface from 34 starts. r²SCAN relaxed 6 of those forms, mostly the likeliest to be lowest. The perfect crystal, in a cell of 128 sites, was searched likewise. The starts had the guest both on sites and in holes, and an atom that it replaces goes to the perfect crystal. A guest beside a vacancy wasn't tried, and a large one may lie lower there. Nor was it tried on the sites of the Al2O3 or inside that, where it may lie lower. Relaxations ran to 0.015 eV/Å, looser than the program's default, on 5 k-points with a Gaussian smearing of 0.25 eV. Each energy is a single point on 31 k-points, at a smearing of 0.15 eV, with a search for lower electronic states, extrapolated to no smearing. In those the program solves a few k-points and interpolates to the rest, which isn't its default, and the search's trials take a coarser mesh. The other cells' meshes are about as dense. The other methods are such single points on r²SCAN's lowest structures, scaled to their own volume of Mo: PBEsol (510 eV, lengths × 0.9932) and RPBE (510 eV, lengths × 1.008). Neighbours are an element's atoms up to 1.25 times as far as its nearest. A segregation energy is a form's energy less that of the guest's lowest form in the perfect crystal, so a negative one means that the interface binds it. Whether the guest would dissolve or precipitate isn't tested.", "known_errors": "In our tests on 6 cases at interfaces, twice the area moved the lowest segregation energy by 0.04 eV on average (8% of the mean size, and at most 0.11 eV), and the change in the work of separation by 0.07 eV on average (8% of the mean size, and at most 0.18 eV). Harder searches on other potentials found a form over 0.05 eV lower, in the bulk or at the interface, in none of 20 random cases, and on the faces in 4 of 20. None of those tests had a compound wire or SiO2. ", "lab_check": "Too few measurements could be compared to pass or fail our segregation energies at interfaces. Against the only one, a loosely measured enthalpy at Al's interface with Al₂O₃, r²SCAN bound the guest too weakly, by 57% of the measured size.", "clean_interface": {"method": "r²SCAN", "surface_cells_of_wire_and_partner": [11, 4], "angle_between_their_shortest_lattice_vectors_deg": 7.1, "wire_strain_percent": 0, "partner_principal_strains_percent": [2.4, -3.9], "wire_thickness_A": 13.8, "partner_thickness_A": 10.2, "wire_atoms_in_a_full_layer": 11, "wire_atoms_added_at_the_interface": 4, "wires_outer_layers": [{"atoms": 4, "spacing_from_the_partners_first_layer_A": 0.72}, {"atoms": 11, "spacing_from_the_partners_first_layer_A": 2.68}], "pairs_across_the_interface": {"Mo-Al": {"shortest_A": 2.71, "within_3.3_A": {"pairs_per_nm2": 31.1, "mean_A": 3.03}}, "Mo-O": {"shortest_A": 1.98, "within_2.64_A": {"pairs_per_nm2": 14.2, "mean_A": 2.2}}}, "work_of_separation_J_m2": 2.13, "parted_face": "The faces keep the interface's own arrangement or number of atoms, so they aren't both perfect.", "work_of_adhesion_against_a_perfect_face_J_m2": 1.45, "work_of_parting_one_layer_within_the_wire_J_m2": 5.92, "found_by": "learned potentials' searches over translations and the number of the wire's atoms, with the lowest forms relaxed in r²SCAN. The orientation and termination were chosen, and the interface was kept sharp.", "works_between_the_materials": "They're of this form in a slab with the oxide's far face bare, since a second interface raises them."}, "doubts": ["Some of these results are doubtful; see the notes after them."], "in_the_perfect_crystal": [{"form": "in place of Mo", "r²SCAN": {"site_without_the_guest": {"neighbours": "14 Mo at a mean 2.91 Å", "Voronoi_volume_A3": 15.6}, "guest_to_neighbours_A": {"Mo": [2.79, 2.79, 2.79, 2.79, 2.79, 2.79, 2.79, 2.79, 3.23, 3.23, 3.23, 3.23, 3.23, 3.23]}, "guest_Voronoi_volume_A3": 16.8, "largest_move_of_the_host_A": 0.08, "guest_Bader_charge_e": 0.42}}], "at_the_interface": [{"form": "in place of Mo, 0.2 Å from the plane", "such_places_per_nm2": 1.3, "note": "The guest or the wire has displaced an atom of the other material, so the interface is no longer sharp.", "r²SCAN": {"site_without_the_guest": {"neighbours": "11 Mo at a mean 2.89 Å and 1 Al at a mean 3.07 Å", "Voronoi_volume_A3": 17.7}, "guest_off_that_site_A": 1.47, "guest_to_neighbours_A": {"O": [2.58, 2.67, 2.73], "Mo": [2.93, 2.95, 3.05, 3.33, 3.4, 3.46, 3.54], "Al": [3.31, 3.39, 3.49, 3.84, 4.08]}, "guest_Voronoi_volume_A3": 22.0, "largest_move_of_the_host_A": 1.6, "guest_Bader_charge_e": 1.5, "segregation_energy_eV": -4.76}}, {"form": "in place of Mo, 0.4 Å from the plane, towards the Al2O3", "such_places_per_nm2": 1.3, "r²SCAN": {"site_without_the_guest": {"neighbours": "3 O at a mean 2.23 Å, 5 Mo at a mean 2.74 Å and 4 Al at a mean 3.03 Å", "Voronoi_volume_A3": 13.7}, "guest_off_that_site_A": 0.55, "guest_to_neighbours_A": {"O": [2.16, 2.17, 2.57, 2.63], "Mo": [2.85, 3.03, 3.09, 3.28, 3.43]}, "guest_Voronoi_volume_A3": 16.5, "largest_move_of_the_host_A": 0.39, "guest_Bader_charge_e": 1.65, "segregation_energy_eV": -4.0}}, {"form": "in place of Mo, 0.4 Å from the plane, towards the Al2O3", "such_places_per_nm2": 1.3, "r²SCAN": {"site_without_the_guest": {"neighbours": "2 O at a mean 2.09 Å and 6 Mo at a mean 2.72 Å", "Voronoi_volume_A3": 13.6}, "guest_off_that_site_A": 0.76, "guest_to_neighbours_A": {"O": [2.09, 2.36, 2.44], "Mo": [2.51]}, "guest_Voronoi_volume_A3": 17.7, "largest_move_of_the_host_A": 0.53, "guest_Bader_charge_e": 1.53, "segregation_energy_eV": -3.82}}, {"form": "in place of Mo, 0.4 Å from the plane, towards the Al2O3", "such_places_per_nm2": 1.3, "r²SCAN": {"site_without_the_guest": {"neighbours": "3 O at a mean 2.20 Å, 4 Mo at a mean 2.66 Å and 5 Al at a mean 3.08 Å", "Voronoi_volume_A3": 13.8}, "guest_off_that_site_A": 0.31, "guest_to_neighbours_A": {"O": [2.26, 2.33, 2.44], "Mo": [2.49, 2.87, 3.01], "Al": [2.85, 3.06, 3.15, 3.28]}, "guest_Voronoi_volume_A3": 16.8, "largest_move_of_the_host_A": 0.32, "guest_Bader_charge_e": 1.27, "segregation_energy_eV": -2.98}}, {"form": "in place of Mo, 0.6 Å from the plane (the roomiest site)", "such_places_per_nm2": 1.3, "r²SCAN": {"site_without_the_guest": {"neighbours": "11 Mo at a mean 2.89 Å, 1 Al at a mean 3.18 Å and 4 O at a mean 4.09 Å", "Voronoi_volume_A3": 17.9}, "guest_off_that_site_A": 1.12, "guest_to_neighbours_A": {"Mo": [2.65, 2.87, 2.89, 3.16, 3.24, 3.3], "O": [2.73, 2.92, 3.27], "Al": [3.02, 3.27, 3.49, 3.62]}, "guest_Voronoi_volume_A3": 20.7, "largest_move_of_the_host_A": 0.37, "guest_Bader_charge_e": 1.04, "segregation_energy_eV": -2.95}}, {"form": "in place of Mo, 0.4 Å from the plane", "such_places_per_nm2": 1.3, "r²SCAN": {"site_without_the_guest": {"neighbours": "8 Mo at a mean 2.72 Å", "Voronoi_volume_A3": 16.8}, "guest_off_that_site_A": 1.26, "guest_to_neighbours_A": {"O": [2.58, 2.59, 3.02], "Mo": [2.9, 3.01, 3.08, 3.08, 3.13, 3.19, 3.38, 3.45, 3.47], "Al": [3.22, 3.26, 3.4, 3.82]}, "guest_Voronoi_volume_A3": 20.6, "largest_move_of_the_host_A": 1.84, "guest_Bader_charge_e": 1.35, "segregation_energy_eV": -2.6}}], "lowest_form": {"segregation_energy_eV": {"r²SCAN": -4.0, "PBEsol": -3.25, "RPBE": -3.64}, "agreement": "The methods agree on the sign. In r²SCAN, PBEsol and RPBE the interface binds the guest. They span 0.75 eV, or 19% of the largest."}, "cohesion": {"method": "The cell is parted between its two materials by 13 Å of vacuum, with a dipole correction, and relaxed. The change in the work of separation is the guest's energy on the faces less that in its lowest form at the interface (Rice and Wang's measure), so a positive one strengthens it and a negative one embrittles it. This is ideal brittle parting, with no plasticity, and it matters only as far as the guest gathers there. r²SCAN relaxed 3 of the potential's forms on the faces. The two materials stay joined at the cell's second interface.", "lab_check": "This sort missed its lab check, of the sign of a guest's effect on adhesion. With the guest in the lowest form that counted on either face, r²SCAN (in some cases r²SCAN+rVV10) had the right sign in 12 of 13 cases where it lowers a measured adhesion, and in 6 of 11 where it raises one (3 of 11 before we found values on oxides' faces unsound, and stopped counting them). With the guest kept on the wire's face those were 9 of 13 and 9 of 11. Most of the measurements are loose, and a bare face can be far more reactive than a real one.", "with_the_guest_on_the_face_of_the_wire": {"form": "in place of Mo, 0.5 Å beyond the outermost plane of the face of Mo, which is only of adatoms", "r²SCAN": {"site_without_the_guest": {"neighbours": "4 Mo at a mean 2.57 Å"}, "guest_off_that_site_A": 0.87, "guest_to_neighbours_A": {"Mo": [2.72, 3.17, 3.22, 3.25]}, "largest_move_of_the_host_A": 0.15, "guest_Bader_charge_e": 1.04, "change_in_work_function_eV": -0.56, "segregation_energy_eV": -5.6}, "at_this_coverage": {"r²SCAN": {"J_m2": -0.33, "percent_of_the_clean_work": -15.6}}}, "with_the_guest_on_the_face_of_the_other_material": "No value is given. In this cell a guest there can trade electrons with the wire, through the second interface, which it couldn't once they were parted. "}, "structure": {"about": "The lowest form at the interface, relaxed in r²SCAN, in Å, from the guest outwards. The interface is normal to z.", "cell": [[6.367, 5.145, 0.0], [-5.457, 7.718, 0.0], [0.177, 0.092, 24.071]], "atoms": "La 0.00 0.00 0.00; O 0.14 -1.82 1.16; O -0.18 1.68 1.37; O -2.03 -0.32 1.54; O 2.20 0.49 1.35; Mo -0.51 -1.40 -2.43; Mo 1.38 1.25 -2.39; Mo -1.44 1.24 -2.44; Al -1.25 2.84 0.60; Al 1.25 -2.90 0.19; Al -0.91 -0.18 3.03; Al 1.33 1.77 2.30; Mo 3.27 0.00 -0.30; Al -2.73 -1.82 0.69; Mo 2.26 -1.28 -2.23; O 0.73 0.19 3.53; Al -0.52 -3.01 2.34; O -2.68 2.46 1.49; O 2.63 -2.68 1.33; Al -3.17 0.97 2.32; Mo -3.21 -1.32 -2.14; O 1.97 3.32 1.40; O -2.06 -3.27 1.43; O -1.81 1.18 3.66; O -1.33 -1.80 3.61; Mo 0.32 3.72 -2.27; O 0.52 -4.20 1.33; Mo 0.43 -0.06 -4.51; O -0.41 4.30 1.38; Al 3.68 0.54 2.64; Mo 0.45 -3.94 -2.28; O 0.50 2.85 3.56; O 0.93 -2.76 3.55; Mo 4.12 -2.38 -0.25; Mo 1.27 4.59 -0.25; Mo -4.12 1.18 -2.18; O 4.57 -0.76 1.34; O 2.71 1.80 3.59; O 3.17 -1.03 3.53; Al 1.61 -1.20 4.43; Mo -2.36 3.80 -2.15; O -4.75 0.71 1.44; Mo -2.28 -3.88 -2.25; Mo -2.35 -0.06 -4.49; Mo -0.55 2.52 -4.49; Al 4.00 -2.22 2.45; O -3.74 -0.42 3.59; Al 1.97 -4.08 2.69; Al 1.06 4.43 2.73; Al -1.09 2.72 4.47; Mo -1.39 -2.61 -4.47; Mo 1.35 -2.66 -4.47; Al 1.37 1.58 4.96; Mo 3.17 -0.07 -4.48; Mo 2.21 2.51 -4.45; Al -0.13 -5.65 0.52; Al -2.96 -1.84 4.50; O -1.08 -4.34 3.54; Mo 5.09 -1.31 -2.28; Al -0.46 -2.94 4.97; O -1.96 4.10 3.59; O -4.07 2.12 3.57; O 0.22 -1.39 5.75; O -0.23 1.46 5.76; Al -3.19 0.96 4.97; Mo -3.25 2.51 -4.50; O 2.20 0.18 5.77; O -2.32 -0.48 5.74; Mo 4.04 -2.64 -4.45; O 2.48 -2.36 5.76; O 0.00 5.66 3.60; O -2.50 2.50 5.73; Mo -0.51 -1.35 -6.68; O -2.08 -3.05 5.77; Al -0.81 -0.15 6.81; O 2.03 3.12 5.76; Al 4.11 -2.27 5.02; Mo -0.49 -5.20 -4.47; Mo 1.34 5.08 -4.45; Mo 1.32 1.22 -6.69; Mo -1.42 1.21 -6.70; O -0.49 4.03 5.73; Mo 2.23 -1.36 -6.69; O 0.41 -4.31 5.75; Al -0.20 -5.67 4.45; Al 1.66 -1.21 7.06; O 4.76 -0.72 5.73; O -4.80 0.83 5.75; Mo -3.24 -1.35 -6.69; Al -1.11 2.61 7.03; Mo 0.39 3.79 -6.68; Mo 0.40 -3.92 -6.69; Al 3.76 0.53 6.80; Al -2.92 -1.87 7.07; Mo 4.04 1.22 -6.69; Mo -4.14 1.23 -6.68; O 0.66 0.00 7.98; Mo -2.33 3.78 -6.69; O -1.66 1.10 7.83; Al 1.95 -3.97 6.78; Al 1.01 4.37 6.79; O -1.38 -1.59 7.92; Mo 4.96 -1.36 -6.68; O 0.39 2.93 7.94; O 1.17 -2.71 7.96; O 3.18 -0.86 7.94; O 2.91 1.78 7.92; Al 1.28 1.55 8.49; O -3.90 -0.61 7.90; Mo 0.40 -0.07 -8.91; O -2.03 3.91 7.82; Al -0.47 -2.97 8.46; Al -0.16 -5.73 7.02; Al -3.27 0.92 8.46; O -1.11 -4.49 7.89; O -4.10 2.33 7.89; Mo -2.34 -0.07 -8.90; Mo -0.51 2.50 -8.90; Mo 1.31 -2.64 -8.89; Mo -1.42 -2.65 -8.90; Mo 3.13 -0.07 -8.90; Mo 2.21 2.50 -8.90; O 0.20 5.63 7.84; Al 4.04 -2.30 8.46; Mo -3.24 2.49 -8.91; Mo 4.03 -2.64 -8.90; Mo 1.30 5.07 -8.89; Mo -0.51 -5.22 -8.90; Mo 0.55 0.00 10.74; Mo -2.16 0.03 10.88; Mo -0.33 2.62 10.77; Mo 1.45 -2.59 10.71; Mo -0.49 -1.36 -11.10; Mo 3.30 -0.08 10.71; Mo 1.31 1.20 -11.16; Mo -1.41 1.21 -11.15; Mo -1.27 -2.52 10.96; Mo 2.44 2.57 10.84; Mo 2.18 -1.35 -11.15; Mo -3.08 2.60 10.83; Mo -3.26 -1.34 -11.09; Mo 0.41 3.77 -11.12; Mo 0.39 -3.93 -11.14; Mo 4.02 1.19 -11.11; Mo -2.37 3.76 -11.07; Mo -0.40 -5.13 10.77; Mo -4.18 1.20 -11.15; Mo 1.43 5.14 10.75; Mo 4.19 -2.58 11.04; Mo 4.95 -1.34 -11.09"}, "notes_on_the_results": {"doubts": ["A form at the interface that relaxed about 0.8 eV lower isn't counted, since in it the materials mixed."]}, "run_times": ["relaxations with the learned potential PET-MAD, which propose the guest's sites, 3 runs (128 to 150 atoms): 87 to 225 s each on 16 vCPUs (AMD EPYC, Intel Xeon).", "r²SCAN relaxation, 15 runs (128 to 150 atoms): 162 to 1,433 s each on 8 vCPUs (AMD EPYC, AMD EPYC 9755, Intel Xeon).", "r²SCAN single point, with a search for lower electronic states, in the DFT code, 2 runs (128 to 150 atoms): 38 to 55 s each on one H200.", "r²SCAN single point, with a search for lower electronic states, in the DFT code, 8 runs (128 to 150 atoms): 419 to 1,296 s each on 16 vCPUs (AMD EPYC, AMD EPYC 9755, Intel Xeon).", "PBEsol stresses of the perfect crystal, for its lattice, in the DFT code (1 atoms): 5 s on 16 vCPUs (AMD EPYC).", "PBEsol single point, with a search for lower electronic states, in the DFT code (128 atoms): 431 s on 16 vCPUs (Intel Xeon).", "PBEsol single point, with a search for lower electronic states, in the DFT code, 3 runs (128 to 150 atoms): 30 to 36 s each on one H200.", "RPBE stresses of the perfect crystal, for its lattice, in the DFT code (1 atoms): 4 s on 16 vCPUs (AMD EPYC).", "RPBE single point, with a search for lower electronic states, in the DFT code (128 atoms): 257 s on 16 vCPUs (AMD EPYC).", "RPBE single point, with a search for lower electronic states, in the DFT code, 3 runs (128 to 150 atoms): 22 to 30 s each on one H200.", "PBEsol single point, with a search for lower electronic states, in the DFT code, 2 runs (150 atoms): 29 to 30 s each on one H100.", "RPBE single point, with a search for lower electronic states, in the DFT code, 2 runs (150 atoms): 27 to 32 s each on one H100.", "r²SCAN relaxation (150 atoms): 20 s on one H200.", "r²SCAN relaxation, 3 runs (150 atoms): 322 to 465 s each on 16 vCPUs (AMD EPYC, Intel Xeon 6975P-C).", "r²SCAN relaxation (150 atoms): 20 s on one H100.", "r²SCAN single point, with a search for lower electronic states, in the DFT code, 2 runs (150 atoms): 59 to 60 s each on one H100."]}